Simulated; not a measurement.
{"formula": "AuNp(PO4)2", "space_group": "P-1", "property": "orbital make-up of the electronic states", "method": {"name": "r²SCAN+U (U = 1 eV on Np), with Löwdin's projections of the states", "program": "dft", "known_error": "We haven't tested it with a U on an f shell, and without a U another choice of orbitals often changes a share by 10 to 60% of itself, and typically moves a centre by 0.1 eV, or by 0.3 for an early metal's d and 0.7 for a metal's p."}, "notes": ["The DFT code projects the states on free atoms' orbitals, made orthogonal by Löwdin's method, and our own script averages over energy, so counts and shares are approximate.", "A shell's centre is the mean energy of the middle 80% of its filled states, over all its element's atoms, and its marks are the means around their 10% and 90% points. Its count includes its share of the bonds, so a formally empty shell has one too.", "What a shell has below the lowest energy that is counted, as in the 2s bands of N, O and F, is left out, so its count can be short.", "Energies are from the valence-band top, and states are counted down to −12 eV. A shell may have gaps between its marks, so its centre is a mean and needn't be a level. Weight in a distant band can pull a mark far out, and the centre too.", "The U lowers the filled states of the shell that it acts on and raises the empty ones, so these figures depend on its size.", "In reality the 5f states of Np are much changed by spin–orbit coupling and by correlation, which are left out, so their figures are only a rough guide.", "The shares of the highest filled and the lowest empty state are means over any states that are degenerate with them. Those within 0.3 eV can differ, since a flatter band nearby can outweigh that state.", "The rest of the states lies in shells that aren't named, such as most elements' outer s, or in no orbital, as between the atoms. Most metals' empty p shells aren't projected on, so their neighbours' counts and shares take in part of that weight.", "The d shell of Np is wide enough to take in part of the neighbours' states, so its weight in the filled states can be too high.", "These states are calculated without spin–orbit coupling, which would split Au 5d, and could mix or swap the make-up of the band edges.", "The remaining notes are on the crystal's structure and ground state.", "The ground state's moments on neptunium are the spins alone, without the orbital moments that spin–orbit coupling brings. The real moments on neptunium, and their order, may be quite different, or they may vanish.", "The ground state's two gaps alone don't show whether spin–orbit coupling has inverted the bands.", "With spin–orbit coupling a gap in r²SCAN+U is usually too narrow, unless the bands are inverted, so it needn't be nearer the real one than the gap without.", "r²SCAN+U can choose the wrong magnetic order, or give one to a crystal that really has none."], "caution": "The crystal's structure or ground state is in some doubt; see the notes after the results.", "values": {"filled_shells": {"Au 5d": {"electrons_per_atom": 9.5, "centre_eV": -0.98, "lower_mark_eV": -3.8, "upper_mark_eV": -0.1}, "Np 6d": {"electrons_per_atom": 1.5, "centre_eV": -5.32, "lower_mark_eV": -8.9, "upper_mark_eV": -2.8}, "Np 5f": {"electrons_per_atom": 3.5, "centre_eV": -2.46, "lower_mark_eV": -5.4, "upper_mark_eV": -1.1}, "P 3p": {"electrons_per_atom": 1.0, "centre_eV": -6.21, "lower_mark_eV": -7.5, "upper_mark_eV": -3.4}, "O 2p": {"electrons_per_atom": 4.8, "centre_eV": -4.02, "lower_mark_eV": -7.4, "upper_mark_eV": -1.8}}, "shares_within_0.3_eV_of_the_valence_band_top_percent": {"Au 5d": 54, "O 2p": 26, "Np 5f": 3, "P 3p": 1, "the rest": 16}, "shares_within_0.3_eV_of_the_conduction_band_bottom_percent": {"Np 5f": 79, "O 2p": 15, "Au 5d": 1, "P 3p": 1, "the rest": 4}, "shares_of_the_highest_filled_state_percent": {"Au 5d": 57, "O 2p": 39, "P 3p": 1, "the rest": 3}, "shares_of_the_lowest_empty_state_percent": {"Np 5f": 82, "O 2p": 14, "P 3p": 1, "the rest": 3}, "other_spins_edge_below_the_valence_band_top_eV": 0.04, "other_spins_edge_above_the_conduction_band_bottom_eV": 0.84, "top_and_bottom_have_opposite_spins": false}, "structure": {"cell": {"a": 5.298, "b": 5.5, "c": 8.443, "alpha": 76.37, "beta": 76.74, "gamma": 62.24}, "sites": [["Au", "1a", 0, 0, 0], ["Np", "1b", 0, 0, 0.5], ["P", "2i", 0.2979, 0.299, 0.7081], ["O", "2i", 0.1757, 0.2589, 0.8864], ["O", "2i", 0.1815, 0.2052, 0.5927], ["O", "2i", 0.2302, 0.6079, 0.6491], ["O", "2i", 0.3686, 0.8706, 0.3158]], "relaxed_in": "r²SCAN+U (U = 1 eV on Np)", "starting_structure": "a calculated one from the Alexandria database"}, "ground_state": {"method": "r²SCAN+U", "program": "dft", "energy_above_hull_meV_per_atom": 102, "magnetic_order": "ferromagnetic", "kind_of_order_is_decided_in_this_method": false}, "notes_on_the_results": {"notes": ["The remaining notes are on the crystal's structure and ground state.", "The crystal's relaxation began in space group C2/m with 12 atoms in the primitive cell, and didn't keep that symmetry.", "The magnetic order is undecided, since the lowest states are too close to rank with confidence.", "The electrons with a U may settle in several states, and this is the lowest that a search found in this cell. An order of f orbitals can distort a crystal far more here than it really does."]}, "run_times": {"this_property": ["r²SCAN+U single point with density of states (12 atoms, 168 k-points, 1,008-point k-mesh for the density of states, spin-polarised): 91 s on 16 vCPUs (Intel Xeon)."]}}